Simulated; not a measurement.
{"title": "On fluorinated rutile SnO₂(110), with 9.3 F per nm², one Sn atom takes 2 hfac in exchange for the surface's halide", "sort": "ligand exchange", "process": "A model of a step in thermal atomic layer etching. Materials and reagents are varied systematically, so this pair needn't be a known or workable etch.", "surface": "fluorinated rutile SnO₂(110), with 9.3 F per nm². The reacting atom is one of the top Sn atoms, chosen for its bonds to F. It starts with 5 O and 1 F as neighbours, of which 1 F is terminal.", "notation": "Each energy is that of its equation's right side less the left, so it's negative where energy is released. What isn't in square brackets is a gas. hfac is hexafluoroacetylacetonate.", "series": [{"series": "On fluorides and fluorinated surfaces, a metal atom takes 2 hfac in exchange for the surface's halide", "what_changes": "the surface", "here": "fluorinated rutile SnO₂(110), with 9.3 F per nm²"}, {"series": "On fluorinated rutile SnO₂(110), with 9.3 F per nm², one Sn atom takes 2 of an anionic ligand in exchange for the surface's halide", "what_changes": "the ligand", "here": "hfac"}, {"series": "On fluorinated rutile SnO₂(110), with 9.3 F per nm², one Sn atom takes one hfac after another", "what_changes": "their number", "here": 2}], "method": {"slab": "The slab was cut from the bulk crystal, with 4 trilayers, of which the lowest 2 are held. Some of the top layer's O were each exchanged for two F, at places that were sought with the learned potential PET-MAD and ranked in r²SCAN+rVV10. Its back has the same ending, which is held too. For this record DFT relaxed all but the 78 held atoms of the slab's 156 (Sn₄₈O₈₄F₂₄), in a periodic cell of 11.71 by 11.71 Å at 70° (1.29 nm²) that is 35 Å high.", "dft": "Plane-wave PAW DFT in our DFT code, with a cutoff of 570 eV (around which the plane waves fade out), the Γ point alone, Gaussian smearing of 0.02 eV and a dipole correction. Each gas is one molecule in a box, at the same cutoff. Structures were converged on r²SCAN+rVV10's own forces, to 0.03 eV/Å unless a doubt says otherwise, by our optimiser, in which a learned potential only chooses the next point. Each energy is then a single point with a search for lower electronic states, magnetic ones included. The values in HSE06-D3(BJ), rev-vdW-DF2, RPBE and ωB97M-V are such single points on r²SCAN+rVV10's structures, and not those methods' own minima or saddles. RPBE has no dispersion term, so can put a state that dispersion binds, as it does a large adsorbed molecule, far too high.", "search": "Each changed surface was searched with the potential PET-MAD-S 1.6, learned from r²SCAN without spin, with D3(BJ) added, in 192 to 768 relaxations from random starts, short hot dynamics, ligands placed anew and hops of anions. Only forms in which every ligand is whole and bonded to the reacting atom, and no other metal atom has moved by over 1.6 Å, were counted. Those counts include a deeper search, from new starts and with more moves of anions, for the surface with 2 hfac on its Sn atom and 2 F fewer and the surface without its Sn atom and 4 F. For the surface with 2 hfac on its Sn atom and 2 F fewer, DFT also relaxed a form that was found from another start. The vacancy was also searched without the limit on moves, which gained 0.1 eV at most. More starts were then made from these states' forms and their relatives' (with other ligands, or more or fewer, on this slab or a like one), and most were first relaxed and ranked with a second learned potential. Such a start led DFT to the given form of [the surface with 2 hfac on its Sn atom and 2 F fewer]. This record's counts and times leave out that ranking, and the starts that weren't kept. Molecules' shapes and spins were searched with the learned potential OrbMol-v2. DFT relaxed the lowest one or few of each, and its own lowest is given. A lower form may exist."}, "known_errors": ["This sort missed our check against the temperatures at which chlorosilanes and TiCl₄ begin to etch fluoride powders, which tests only an order. Over 17 cases, the energy of an atom's whole removal from one flat face in r²SCAN+rVV10 put 28 of 38 like pairs (74%) in the measured order, where the mark was 75% and chance gives 50%. Those cases rest on seven slabs, and no other ligand or sort of surface was tested.", "A search with twice the effort and another seed led DFT to a form of one of the changed surfaces over 0.1 eV lower in 11 of 46 repeated cases (by up to 1.33 eV). Those repeats were made without any deeper search. On halides, slabs with 1.5 to 2.1 times the atoms changed 12 cases' energies by 0.076 eV on average (2.1% of their mean size), and by at most 0.22. VASP, on the same structures and where it found the same total moments, changed 26 cases' energies by 0.035 eV on average (1.3% of their mean size), and by at most 0.18. A finer k-mesh changed 24 cases' energies by 0.007 eV on average (0.2% of their mean size), and by at most 0.08.", "With two or more ligands on the atom, one search alone can miss a far lower form. ", "Molecules and crystals passed our check of the changes between like cases, against measured or tabulated enthalpies, which include the vibrations that these energies lack. r²SCAN+rVV10's mean errors, with their shares of the enthalpies' mean size, were 0.17 eV (5%) for 19 sublimations of halides, 0.10 eV (9%) for 13 gaseous dimers and adducts, 0.31 eV (33%) for 9 gas reactions that each exchange two to four F for Cl (half of it from InF₃ alone) and 0.33 eV (35%) for 4 reactions that form gaseous acetylacetonates. In the first two groups its values mostly lie above the enthalpies. On r²SCAN+rVV10's structures the four shares were 4, 8, 50 and 52% in HSE06-D3(BJ); 11, 10, 39 and 46% in rev-vdW-DF2; 43, 42, 41 and 53% in RPBE; 4, 5, 35 and 24% in ωB97M-V.", "Energies are electronic ones, extrapolated to no smearing, with no zero-point, thermal or entropy terms and no spin–orbit coupling. They hold for this slab and coverage, and the slab's size wasn't varied for this case.", "These are differences between minima. No barrier was calculated, nor any decomposition of the ligands, and each gas is the one written molecule, though some would condense or form larger ones."], "doubts": ["Binding on this face changes with the number of layers. On the bare slab, split water is bound about 0.1 eV (6%) more weakly than with five or six.", "Some of these results are doubtful; see the notes after them."], "values": [{"quantity": "energy to take up the last ligand from its acid", "definition": "[the surface with 1 hfac on its Sn atom and 1 F fewer] + Hhfac → [the surface with 2 hfac on its Sn atom and 2 F fewer] + HF", "eV": {"r²SCAN+rVV10": 0.64, "HSE06-D3(BJ)": 0.7, "rev-vdW-DF2": 0.69, "RPBE": 1.23}, "agreement": "The 3 methods with dispersion agree on the sign, and span 0.06 eV, or 9% of r²SCAN+rVV10's value. RPBE, without dispersion, has the same sign as r²SCAN+rVV10."}, {"quantity": "energy for the atom to leave with its ligands", "definition": "[the surface with 2 hfac on its Sn atom and 2 F fewer] → [the surface without its Sn atom and 4 F] + SnF₂(hfac)₂", "eV": {"r²SCAN+rVV10": 4.21, "HSE06-D3(BJ)": 3.97, "rev-vdW-DF2": 3.04, "RPBE": 0.07, "ωB97M-V": 4.35}, "agreement": "The 4 methods with dispersion agree on the sign, and span 1.31 eV, or 31% of r²SCAN+rVV10's value. RPBE, without dispersion, has the same sign as r²SCAN+rVV10."}, {"quantity": "energy for the atom to leave as its plain halide", "definition": "[the starting surface] → [the surface without its Sn atom and 4 F] + SnF₄", "eV": {"r²SCAN+rVV10": 5.96, "HSE06-D3(BJ)": 5.73, "rev-vdW-DF2": 4.69, "RPBE": 2.67, "ωB97M-V": 5.98}, "agreement": "The 4 methods with dispersion agree on the sign, and span 1.29 eV, or 22% of r²SCAN+rVV10's value. RPBE, without dispersion, has the same sign as r²SCAN+rVV10."}, {"quantity": "energy of the whole removal from this site", "definition": "[the starting surface] + 2 Hhfac → [the surface without its Sn atom and 4 F] + SnF₂(hfac)₂ + 2 HF", "eV": {"r²SCAN+rVV10": 5.13, "HSE06-D3(BJ)": 5.06, "rev-vdW-DF2": 4.15, "RPBE": 2.74, "ωB97M-V": 5.19}, "agreement": "The 4 methods with dispersion agree on the sign, and span 1.04 eV, or 20% of r²SCAN+rVV10's value. RPBE, without dispersion, has the same sign as r²SCAN+rVV10."}], "notes": ["In the search for the surface with 2 hfac on its Sn atom and 2 F fewer, the learned potential met a form 1.07 eV below the given one, in which a ligand was no longer bonded to the reacting atom, and which DFT didn't calculate. That form was passed over, so the state may be metastable.", "With 2 hfac, 2 of the surface's own O have changed site. That state's energy includes this, on which the methods can differ much.", "With 2 hfac, the Sn atom has moved 2.0 Å from its site, and is already partly removed."], "states": {"about": "All of these are r²SCAN+rVV10's, unless a key names another method. An atom's number is its place in the cell, and a bonded neighbour is any atom within about 1.3 times the sum of the covalent radii. A slab's gap and edges are those of the whole thin slab at its k-points, surface states and underside included, so they aren't the material's own. Where a molecule has no bound empty level, its LUMO is a state of its box. The dipole is the whole cell's, and is positive where its positive end is on top. Numbers differ from state to state. Positions are those of the reacting atom, its ligands and their bonded neighbours, or of the atoms around a vacancy, with the vacuum along +z.", "each": [{"state": "the starting surface", "formula": "Sn₄₈O₈₄F₂₄", "bonded_neighbours_Å": {"Sn139": "F151 1.90, O109 2.09, O123 2.09, O131 2.09, O127 2.09, O121 2.09"}, "bonds_that_tie_it_to_the_surface_Å": {"Sn139": [2.09, 2.09, 2.09, 2.09, 2.09]}, "bader_charges_e": {"Sn139": 2.65}, "gap_eV": {"r²SCAN+rVV10": 2.17, "HSE06-D3(BJ)": 3.29}, "band_edges_from_the_vacuum_eV": {"r²SCAN+rVV10": {"highest_filled": -9.93, "lowest_empty": -7.76}, "HSE06-D3(BJ)": {"highest_filled": -10.93, "lowest_empty": -7.64}}, "dipole_e_Å": -0.01, "positions_Å": "O109 7.16 0.92 16.07; O121 9.24 0.74 18.04; O123 6.62 -1.09 18.04; O127 5.08 1.10 18.04; O131 7.70 2.94 18.04; Sn139 7.16 0.92 18.15; F151 7.16 0.92 20.05"}, {"state": "the surface with 1 hfac on its Sn atom and 1 F fewer", "formula": "Sn₄₈C₅HO₈₆F₂₉", "other_starts_relaxed_by_dft_lie_higher_by_eV": [0.01, 0.18], "bonded_neighbours_Å": {"Sn139": "O121 2.10, O127 2.10, O131 2.11, O123 2.12, O168 2.17, O156 2.17, O109 2.26"}, "bonds_that_tie_it_to_the_surface_Å": {"Sn139": [2.1, 2.1, 2.11, 2.12, 2.26]}, "ligands'_bonds_to_metal_atoms_Å": ["hfac: O156–Sn139 2.17, O168–Sn139 2.17"], "rise_from_its_starting_place_Å": 0.23, "bader_charges_e": {"Sn139": 2.64, "O156": -1.22, "O168": -1.22, "sum over the ligands": -0.67}, "gap_eV": {"r²SCAN+rVV10": 1.03, "HSE06-D3(BJ)": 1.7}, "dipole_e_Å": 0.63}, {"state": "the surface with 2 hfac on its Sn atom and 2 F fewer", "formula": "Sn₄₈C₁₀H₂O₈₈F₃₄", "other_starts_relaxed_by_dft_lie_higher_by_eV": [0.37, 1.08, 2.02], "bonded_neighbours_Å": {"Sn139": "O167 2.00, O123 2.04, O127 2.07, O131 2.09, O169 2.09, O181 2.10"}, "bonds_that_tie_it_to_the_surface_Å": {"Sn139": [2.04, 2.07, 2.09]}, "ligands'_bonds_to_metal_atoms_Å": ["hfac: O155–Sn144 2.09, O167–Sn139 2.00", "hfac: O169–Sn139 2.09, O181–Sn139 2.10"], "rise_from_its_starting_place_Å": 1.56, "bader_charges_e": {"Sn139": 2.65, "O155": -1.25, "O167": -1.24, "O169": -1.22, "O181": -1.19, "sum over the ligands": -1.3}, "gap_eV": {"r²SCAN+rVV10": 1.85, "HSE06-D3(BJ)": 2.87}, "band_edges_from_the_vacuum_eV": {"r²SCAN+rVV10": {"highest_filled": -7.72, "lowest_empty": -5.88}, "HSE06-D3(BJ)": {"highest_filled": -8.58, "lowest_empty": -5.71}}, "dipole_e_Å": 1.35, "positions_Å": "O123 5.29 3.61 19.29; O127 5.10 1.13 18.35; O131 7.71 2.96 18.40; Sn139 6.42 1.97 19.71; Sn144 9.72 2.79 18.10; O155 9.83 2.48 20.16; C156 10.12 1.75 21.14; C157 11.33 2.24 21.96; F158 12.43 2.08 21.23; F159 11.18 3.52 22.27; F160 11.49 1.55 23.10; C161 9.48 0.58 21.58; C162 8.32 0.02 21.10; C163 7.74 -1.15 21.92; F164 6.89 -0.59 22.82; F165 7.05 -2.00 21.19; F166 8.67 -1.81 22.60; O167 7.56 0.39 20.14; H168 9.93 0.09 22.43; O169 7.31 3.06 21.25; C170 6.75 3.47 22.32; C171 7.63 4.45 23.11; F172 6.96 5.04 24.10; F173 8.13 5.38 22.31; F174 8.65 3.75 23.65; C175 5.53 3.07 22.85; C176 4.79 2.05 22.26; C177 3.56 1.52 23.04; F178 2.75 2.54 23.35; F179 3.98 0.96 24.19; F180 2.89 0.63 22.35; O181 5.01 1.44 21.18; H182 5.19 3.50 23.77"}, {"state": "Hhfac", "formula": "C₅H₂O₂F₆", "bonded_neighbours_Å": {"H1": "O14 1.01"}, "bader_charges_e": {"H1": 0.65, "O14": -1.16}}, {"state": "HF", "formula": "HF", "bonded_neighbours_Å": {"H1": "F2 0.92"}, "bader_charges_e": {"H1": 0.72, "F2": -0.72}}, {"state": "the surface without its Sn atom and 4 F", "formula": "Sn₄₇O₈₄F₂₀", "other_starts_relaxed_by_dft_lie_higher_by_eV": [0.21, 0.46], "bonded_neighbours_Å": {"O109": "Sn85 1.97, Sn90 1.98", "O121": "Sn135 1.94, Sn143 1.95", "O131": "Sn136 1.94, Sn143 1.95", "O123": "Sn139 1.95, Sn133 1.95", "O127": "Sn139 1.95, Sn134 1.95", "Sn139": "O123 1.95, O127 1.95, O110 2.01, O126 2.16, O129 2.16", "Sn143": "O131 1.95, O121 1.95, O111 2.01, O122 2.11, O132 2.11", "Sn133": "O123 1.95, O128 2.04, O117 2.05, O115 2.06, F144 2.09, F149 2.15"}, "gap_eV": {"r²SCAN+rVV10": 1.68, "HSE06-D3(BJ)": 2.74}, "dipole_e_Å": 1.01, "positions_Å": "O109 7.17 0.92 16.01; O121 9.44 0.78 18.42; O123 6.51 -1.29 18.44; O127 4.86 1.07 18.44; O131 7.81 3.11 18.42; Sn133 7.75 -2.73 18.02; Sn139 4.66 -0.83 18.03; Sn143 9.67 2.67 18.02"}, {"state": "SnF₂(hfac)₂", "formula": "SnC₁₀H₂O₄F₁₄", "bonded_neighbours_Å": {"Sn1": "F3 1.90, F2 1.90, O18 2.09, O16 2.09, O30 2.12, O4 2.12"}, "bader_charges_e": {"Sn1": 2.73, "F2": -0.71, "F3": -0.71, "O4": -1.2, "O16": -1.19, "O18": -1.19, "O30": -1.2}, "homo_lumo_gap_eV": {"r²SCAN+rVV10": 3.47, "HSE06-D3(BJ)": 4.33}, "positions_Å": "Sn1 10.03 11.31 9.95; F2 8.74 12.18 11.03; F3 10.49 12.70 8.74; O4 11.41 10.03 8.96; C5 12.50 9.61 9.43; C6 13.10 8.47 8.60; F7 12.27 7.43 8.63; F8 13.25 8.86 7.33; F9 14.29 8.08 9.05; C10 13.17 10.05 10.58; C11 12.67 11.06 11.39; C12 13.50 11.51 12.61; F13 13.77 12.81 12.51; F14 14.66 10.85 12.71; F15 12.80 11.31 13.73; O16 11.59 11.69 11.29; H17 14.11 9.59 10.83; O18 8.64 10.47 8.63; C19 8.23 9.28 8.62; C20 7.35 8.98 7.40; F21 6.88 7.72 7.41; F22 6.31 9.81 7.36; F23 8.06 9.14 6.28; C24 8.48 8.27 9.54; C25 9.22 8.48 10.70; C26 9.47 7.30 11.66; F27 10.79 7.05 11.70; F28 8.85 6.19 11.27; F29 9.07 7.61 12.89; O30 9.77 9.55 11.09; H31 8.06 7.29 9.37"}, {"state": "SnF₄", "formula": "SnF₄", "bonded_neighbours_Å": {"Sn1": "F5 1.88, F4 1.88, F2 1.88, F3 1.88"}, "bader_charges_e": {"Sn1": 2.72, "F5": -0.68}}]}, "notes_on_the_results": {"doubts": ["In the surface with 2 hfac on its Sn atom and 2 F fewer the ligands come within 2.8 Å of their periodic images, so its energy is that of a crowded layer."]}, "run_times": ["r²SCAN+rVV10 relaxation in our DFT code, with the learned potential PET-MAD choosing the steps, 13 runs (151 to 182 atoms): 72 to 355 s each on 16 vCPUs (AMD EPYC, AMD EPYC 9755, Intel Xeon).", "r²SCAN+rVV10 single point in our DFT code, with a search for lower electronic states, 13 runs (151 to 182 atoms): 98 to 883 s each on 16 vCPUs (AMD EPYC, AMD EPYC 9755, Intel Xeon).", "search for low forms with the learned potential PET-MAD and D3(BJ), 7 runs (151 to 182 atoms): 2,344 to 5,797 s each on 16 vCPUs (AMD EPYC, Intel Xeon).", "search for low forms with the learned potential PET-MAD and D3(BJ) (156 atoms): 2,001 s on 32 vCPUs (Intel Xeon).", "rev-vdW-DF2 single point in our DFT code, with a search for lower electronic states, 5 runs (151 to 182 atoms): 67 to 277 s each on 16 vCPUs (AMD EPYC, AMD EPYC 9755, Intel Xeon).", "RPBE single point in our DFT code, with a search for lower electronic states, 5 runs (151 to 182 atoms): 55 to 142 s each on 16 vCPUs (AMD EPYC, AMD EPYC 9755, Intel Xeon).", "HSE06-D3(BJ) single point in our DFT code, with a search for lower electronic states (156 atoms): 15 s on one H200.", "ωB97M-V single point in our DFT code, with a search for lower electronic states (156 atoms): 35 s on one H200.", "HSE06-D3(BJ) single point in our DFT code, with a search for lower electronic states, 3 runs (151 to 169 atoms): 732 to 1,890 s each on 16 vCPUs (AMD EPYC, Intel Xeon).", "HSE06-D3(BJ) single point in our DFT code, with a search for lower electronic states (182 atoms): 22 s on one H100.", "ωB97M-V single point in our DFT code, with a search for lower electronic states (182 atoms): 52 s on one H100.", "search for a molecule's low forms with the learned potential OrbMol-v2, 4 runs (2 to 31 atoms): 13 to 131 s each on 8 vCPUs (AMD EPYC, Intel Xeon).", "r²SCAN+rVV10 relaxation of a molecule in our DFT code, with the learned potential OrbMol-v2 choosing the steps, 4 runs (2 to 31 atoms): 12 to 101 s each on 16 vCPUs (AMD EPYC, Intel Xeon).", "r²SCAN+rVV10 single point of a molecule in our DFT code, with a search for lower electronic states, 2 runs (15 to 31 atoms): 29 to 54 s each on 16 vCPUs (AMD EPYC).", "rev-vdW-DF2 single point of a molecule in our DFT code, with a search for lower electronic states, 2 runs (15 to 31 atoms): 20 to 71 s each on 16 vCPUs (AMD EPYC, Intel Xeon).", "RPBE single point of a molecule in our DFT code, with a search for lower electronic states, 2 runs (15 to 31 atoms): 13 to 34 s each on 16 vCPUs (AMD EPYC, Intel Xeon).", "HSE06-D3(BJ) single point of a molecule in our DFT code, with a search for lower electronic states, 2 runs (5 to 15 atoms): 10 to 19 s each on one H200.", "ωB97M-V single point of a molecule in our DFT code, with a search for lower electronic states, 2 runs (5 to 15 atoms): 13 to 22 s each on one H200.", "r²SCAN+rVV10 single point of a molecule in our DFT code, with a search for lower electronic states, 2 runs (2 to 5 atoms): 32 to 35 s each on 8 vCPUs (AMD EPYC).", "rev-vdW-DF2 single point of a molecule in our DFT code, with a search for lower electronic states, 2 runs (2 to 5 atoms): 18 to 20 s each on 8 vCPUs (AMD EPYC).", "RPBE single point of a molecule in our DFT code, with a search for lower electronic states, 2 runs (2 to 5 atoms): 9 to 10 s each on 8 vCPUs (AMD EPYC).", "HSE06-D3(BJ) single point of a molecule in our DFT code, with a search for lower electronic states (2 atoms): 19 s on 8 vCPUs (AMD EPYC).", "ωB97M-V single point of a molecule in our DFT code, with a search for lower electronic states (2 atoms): 66 s on 8 vCPUs (AMD EPYC).", "ωB97M-V single point in our DFT code, with a search for lower electronic states, 2 runs (151 atoms): 1,204 to 1,850 s each on 16 vCPUs (AMD EPYC, Intel Xeon).", "HSE06-D3(BJ) single point of a molecule in our DFT code, with a search for lower electronic states (31 atoms): 144 s on 16 vCPUs (AMD EPYC).", "a run of our DFT code that needed more memory (31 atoms): 113 s on 16 vCPUs (AMD EPYC).", "ωB97M-V single point of a molecule in our DFT code, with a search for lower electronic states (31 atoms): 297 s on 32 vCPUs (Intel Xeon)."]}